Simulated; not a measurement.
{"formula": "CuMnO2", "space_group": "C2/m", "property": "shifts of the vibrations at Γ with pressure", "method": {"name": "harmonic modes at Γ, from force constants by displacements in r²SCAN+U, in cells with 2% less and more volume, with the shape and atoms relaxed, in the same magnetic order", "program": "The DFT code, with our own scripts for the modes and their slopes", "known_error": "We haven't tested a magnet's slopes against measurement, but in 14 insulators without moments, half of 62 measured slopes, all under 10 cm⁻¹ per GPa, were met within 0.4."}, "notes": ["A Grüneisen parameter is −d ln ν/d ln V, and a slope is that times the frequency over the bulk modulus, both at zero pressure and 0 K.", "In our tests, two codes' Grüneisen parameters differed by up to 0.15 for lines above 170 cm⁻¹, and mostly by up to 0.4 for those from 90 to 150, and none under 90 was compared. For a line near 90 cm⁻¹ that pressure softens fast, they were −5.9 and −4.4.", "Polar modes are taken at their transverse frequencies.", "The magnetic order lowers the symmetry, and so splits some lines. Their means are given.", "The cell's angles change too, so the axes' changes needn't add up to the volume's.", "The remaining notes are on the crystal's structure and ground state.", "In our tests on oxides, the gap in r²SCAN with a U missed measured ones by 0.5 eV on average, and was about as often too wide as too narrow.", "r²SCAN+U can choose the wrong magnetic order, or give one to a crystal that really has none."], "caution": "Some of these results are doubtful; see the notes after them.", "structure": {"cell": {"a": 5.617, "b": 2.895, "c": 5.87, "beta": 103.99}, "sites": [["Cu", "2a", 0, 0, 0], ["Mn", "2d", 0, 0.5, 0.5], ["O", "4i", 0.0937, 0, 0.3197]], "relaxed_in": "r²SCAN+U (U = 1.7 eV on Mn)", "starting_structure": "a calculated one from the Materials Project"}, "values": {"highest_mode_slope_cm-1_per_GPa": 4.9, "highest_mode_gruneisen_parameter": 0.8, "least_gruneisen_parameter_of_modes_from_50_cm-1": -0.31, "modes": [{"frequency_cm-1": 128, "symmetry": "Bu", "allowed_in": "infrared", "gruneisen_parameter": 0.2, "slope_cm-1_per_GPa": 0.2, "kinetic_energy_and_motion": "Cu 55%, Mn 40%"}, {"frequency_cm-1": 144, "symmetry": "Au", "allowed_in": "infrared", "gruneisen_parameter": -0.3, "slope_cm-1_per_GPa": -0.4, "kinetic_energy_and_motion": "Cu 57%, Mn 34%"}, {"frequency_cm-1": 275, "symmetry": "Bu", "allowed_in": "infrared", "gruneisen_parameter": 1.92, "slope_cm-1_per_GPa": 4.7, "kinetic_energy_and_motion": "O 44%, Mn 38%, Cu 18%; stretches Mn–O"}, {"frequency_cm-1": 317, "symmetry": "Ag", "allowed_in": "Raman", "gruneisen_parameter": 1.22, "slope_cm-1_per_GPa": 3.5, "kinetic_energy_and_motion": "O 100%; stretches Mn–O"}, {"frequency_cm-1": 390, "symmetry": "Bg", "allowed_in": "Raman", "gruneisen_parameter": -0.31, "slope_cm-1_per_GPa": -1.1, "kinetic_energy_and_motion": "O 100%; stretches Mn–O"}, {"frequency_cm-1": 423, "symmetry": "Bu", "allowed_in": "infrared", "gruneisen_parameter": 0.93, "slope_cm-1_per_GPa": 3.5, "kinetic_energy_and_motion": "Mn 38%, Cu 32%, O 31%"}, {"frequency_cm-1": 509, "symmetry": "Au", "allowed_in": "infrared", "gruneisen_parameter": 0.72, "slope_cm-1_per_GPa": 3.3, "kinetic_energy_and_motion": "O 70%, Mn 30%; stretches Mn–O"}, {"frequency_cm-1": 672, "symmetry": "Ag", "allowed_in": "Raman", "gruneisen_parameter": 0.85, "slope_cm-1_per_GPa": 5.1, "kinetic_energy_and_motion": "O 100%; stretches Cu–O and Mn–O"}, {"frequency_cm-1": 681, "symmetry": "Bu", "allowed_in": "infrared", "gruneisen_parameter": 0.8, "slope_cm-1_per_GPa": 4.9, "kinetic_energy_and_motion": "O 78%; stretches Cu–O and Mn–O"}], "bulk_modulus_GPa": 112, "percent_change_of_axes_for_1_percent_of_volume": {"a": 0.7, "b": 0.25, "c": 0.1}}, "measured": ["Measured: bulk modulus 116 GPa (monoclinic distorted delafossite, powder, synchrotron XRD in diamond anvil cell)."], "ground_state": {"method": "r²SCAN+U", "program": "dft", "energy_above_hull_meV_per_atom": 0, "magnetic_order": "antiferromagnetic"}, "notes_on_the_results": {"notes": ["Those differ slightly, which adds to the error of any difference between the runs, and can by itself fail a check.", "A separate calculation of its harmonic spectrum, by frozen waves, found no imaginary mode at its own wavevectors.", "The remaining notes are on the crystal's structure and ground state.", "In its magnetic order, a distortion strains the crystal by up to 0.3%, which is averaged out in the structure that is given."]}, "run_times": {"this_property": ["r²SCAN+U relaxation in a fixed cell, 9 runs (8 atoms, 420 k-points, spin-polarised): from 12 s (1 step) to 39 s (4 steps) on 16 vCPUs (AMD EPYC), summing to 3.8 min.", "r²SCAN+U finite-difference Γ-point phonons with their ground state (8 atoms, 240 k-points, spin-polarised): 15 min on 16 vCPUs (Intel Xeon).", "r²SCAN+U finite-difference Γ-point phonons with their ground state, 2 runs (8 atoms, 240 k-points, spin-polarised): 1.9 to 5.8 min each on 16 vCPUs.", "Together these used 7.1 vCPU-hours."]}}